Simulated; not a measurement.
{"formula": "Mg2SiO4", "space_group": "Cmc2_1", "property": "point defect", "of": {"defect": "Mg on Si's site"}, "method": {"name": "HSE06 supercell at one k-point, with the atoms held where r²SCAN left them after a search in PBEsol, and corrected for its size", "program": "VASP 6.6.1, with our DFT code for the band gap and the permittivities, and pydefect 0.10.1 for the correction", "known_error": "This sort of defect wasn't checked systematically, but donors' levels deeper than 0.1 eV were 0.3 eV from measured ones on average, and anion vacancies' 0.5 eV; it binds localised holes less deeply than our study in r²SCAN, by up to 2 eV in the widest gaps."}, "notes": ["Charges from 0 to −2 were calculated, in a supercell of 112 atoms whose images lie 10.9 Å apart. There, at one mean-value k-point, away from Γ, VASP relaxed ten defect structures with PBEsol, and then, with r²SCAN, the best at each charge that the defect held. A relaxation stops, often at its first step in the second functional, once it is predicted to gain under 4 meV more in the first or 8 meV in the second, and that gain is counted. One that runs out of steps may have up to 50 meV left. The size correction (after Kumagai and Oba) uses a static permittivity of 10.6 to 18.4 by axis.", "Only the nearest neighbours are listed, so longer bonds may be left out.", "The remaining notes are on the crystal's structure and ground state.", "The gap in r²SCAN is typically 20 to 30% too narrow, by our tests."], "caution": "Some of these results are doubtful; see the notes after them.", "structure": {"cell": {"a": 2.765, "b": 9.376, "c": 9.366}, "sites": [["Mg", "4a", 0, 0.1091, 0], ["Mg", "4a", 0, 0.3613, 0.169], ["Si", "4a", 0, 0.373, 0.8143], ["O", "4a", 0, 0.0061, 0.253], ["O", "4a", 0, 0.2477, 0.361], ["O", "4a", 0, 0.2946, 0.642], ["O", "4a", 0, 0.4548, 0.9776]], "relaxed_in": "r²SCAN", "starting_structure": "a calculated one from the Materials Project"}, "values": {"host_band_gap_eV": 6.74, "stable_charges": [0, -1, -2], "further_charges_may_be_stable": true, "transition_levels": [{"charges": "0/-1", "above_valence_band_eV": null, "below_conduction_band_eV": null}, {"charges": "-1/-2", "above_valence_band_eV": 1.24, "below_conduction_band_eV": 5.51}]}, "ground_state": {"method": "r²SCAN", "program": "our DFT code", "energy_above_hull_meV_per_atom": 208, "magnetic_order": "none"}, "notes_on_the_results": {"notes": ["VASP then ran HSE06 on two of the defect's structures and on the perfect cell, with the atoms held. Those are the states that were stable in r²SCAN or might become so, and the hybrid hasn't tested any other charge. The valence-band top is the perfect cell's highest level, moved by r²SCAN's step from its k-point to the true top, and the gap of 6.7 eV is HSE06's by our DFT code.", "As the Fermi level rises through the gap, the defect's charge goes from 0 to −1, then −2. (0/−1) isn't settled: at a charge of 0, a further hole may well be held like the one before it, but this method can't show by how much. (−1/−2) lies 1.24 eV above the valence-band top and 5.51 eV below the conduction-band bottom. It isn't known whether the defect can turn positive.", "Counting from the valence-band top, the study from r²SCAN's energies, in the same gap, has (0/−1) not settled; (−1/−2) at 2.17 eV. That study's energy at a charge of −1 isn't plain r²SCAN's, whose self-interaction tends to spread a carrier. The trapped hole's energy is taken from its orbital, as calculated in the same structure without that carrier.", "At a charge of −2, it has 6 O at 1.90 to 2.05 Å, where Si had 6 O at 1.71 to 1.88 Å. At a charge of −1, with one unpaired electron and 73% of the atoms' spin on one O, it has 6 O at 1.94 to 2.03 Å, where Si had 6 O at 1.71 to 1.88 Å.", "With self-interaction taken out, the study in r²SCAN traps a hole 2.17 eV from the valence-band top, at a charge of −1. Methods can differ by half an eV or more on such a carrier, even on one structure.", "HSE06 often makes so wide a gap too narrow, by a few tenths of an eV or, in the widest, by over 2 eV, so levels may lie further from one edge or both than is given, and one just inside the true gap may be missed.", "The remaining notes are on the crystal's structure and ground state.", "The crystal lies 208 meV per atom above another structure of this formula, a measured one (COD 9014297) in space group Pnma."]}, "run_times": {"this_property": ["Our DFT code, r²SCAN single point (14 atoms, 80 k-points): 11 s on 4 vCPUs (AMD EPYC).", "Our DFT code, HSE06 single point with band energies (14 atoms, 40 k-points, bands at 1 k-point): 22 s on 16 vCPUs (AMD EPYC).", "Our DFT code, r²SCAN single point with band energies (14 atoms, 225 k-points, bands at 4 k-points): 17 s on 4 vCPUs (AMD EPYC).", "Our DFT code, r²SCAN DFPT Γ-point phonons, permittivity and Born charges with their ground state (14 atoms, 80 k-points, further k-points of its own for the field's response): 29 s on 16 vCPUs (AMD EPYC).", "pydefect, finite-size charge corrections, 19 runs: 1 to 4 s each on 4 vCPUs (AMD EPYC), summing to 44 s.", "Its runs, timed or not, include those on the perfect crystal, and the semilocal search for the defect's structures."]}}